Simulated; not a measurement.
{"formula": "K2ZrV2O8", "space_group": "P-3", "property": "orbital make-up of the electronic states", "method": {"name": "r²SCAN, with Löwdin's projections of the states", "program": "our DFT code", "known_error": "In our tests on 61 crystals, our DFT code and VASP agreed within 0.05 eV on a centre and 1 point on a share nine times in ten, but another choice of orbitals often changes a share by 10 to 60% of itself, and typically moves a centre by 0.1 eV, or by 0.3 for an early metal's d and 0.7 for a metal's p."}, "notes": ["Our DFT code projects the states on free atoms' orbitals, made orthogonal by Löwdin's method, and our own script averages over energy, so counts and shares are approximate.", "A shell's centre is the mean energy of the middle 80% of its filled states, over all its element's atoms, and its marks are the means around their 10% and 90% points. Its count includes its share of the bonds, so a formally empty shell has one too.", "What a shell has below the lowest energy that is counted, as in the 2s bands of N, O and F, is left out, so its count can be short.", "Energies are from the valence-band top, and states are counted down to −12 eV, or −17 for K 3p. A shell may have gaps between its marks, so its centre is a mean and needn't be a level. Weight in a distant band can pull a mark far out, and the centre too.", "The shares of the highest filled and the lowest empty state are means over any states that are degenerate with them. Those within 0.3 eV can differ, since a flatter band nearby can outweigh that state.", "The rest of the states lies in shells that aren't named, such as most elements' outer s, or in no orbital, as between the atoms. Most metals' empty p shells aren't projected on, so their neighbours' counts and shares take in part of that weight.", "The remaining notes are on the crystal's structure and ground state.", "In a chromate or an alkali metal's vanadate, the gap in r²SCAN can be too wide, as four were by 15 to 23% in our tests."], "values": {"filled_shells": {"K 3p": {"electrons_per_atom": 6.0, "centre_eV": -11.2, "lower_mark_eV": -11.3, "upper_mark_eV": -11.1}, "Zr 4d": {"electrons_per_atom": 1.7, "centre_eV": -2.86, "lower_mark_eV": -3.7, "upper_mark_eV": -1.1}, "V 3d": {"electrons_per_atom": 3.0, "centre_eV": -2.73, "lower_mark_eV": -3.6, "upper_mark_eV": -1.8}, "O 2p": {"electrons_per_atom": 4.9, "centre_eV": -1.66, "lower_mark_eV": -3.4, "upper_mark_eV": -0.2}}, "shares_within_0.3_eV_of_the_valence_band_top_percent": {"O 2p": 98, "V 3d": 1, "the rest": 1}, "shares_within_0.3_eV_of_the_conduction_band_bottom_percent": {"V 3d": 62, "O 2p": 18, "Zr 4d": 16, "the rest": 4}, "shares_of_the_highest_filled_state_percent": {"O 2p": 98, "the rest": 1}, "shares_of_the_lowest_empty_state_percent": {"V 3d": 63, "Zr 4d": 21, "O 2p": 13, "the rest": 3}}, "structure": {"cell": {"a": 5.43, "c": 9.097}, "sites": [["K", "2d", "1/3", "2/3", 0.3366], ["Zr", "1a", 0, 0, 0], ["V", "2d", "1/3", "2/3", 0.8091], ["O", "2d", "1/3", "2/3", 0.6272], ["O", "6g", 0.061, 0.3395, 0.8661]], "relaxed_in": "r²SCAN", "starting_structure": "a calculated one, made by putting other elements into a structure from the Materials Project or the Crystallography Open Database and relaxing it with the learned potential PET-OMat"}, "ground_state": {"method": "r²SCAN", "program": "our DFT code", "energy_above_hull_meV_per_atom": 13, "magnetic_order": "none"}, "notes_on_the_results": {"notes": ["The highest energy at which K 3p holds most of the states is −11.09 eV, and the next band begins 7.30 eV above that."]}, "run_times": {"this_property": ["Our DFT code, r²SCAN single point with density of states (13 atoms, 108 k-points, 864-point k-mesh for the density of states): 24 s on 16 vCPUs (Intel Xeon)."]}}